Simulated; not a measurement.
{"formula": "NiMnS4", "space_group": "Imma", "property": "relaxed structure and formation energy", "method": {"name": "r²SCAN", "program": "dft", "known_error": "On magnetic metals in our tests, it missed measured formation enthalpies by 0.08 eV per atom and volumes by 2% on average. Its competing phases and elements may have used any of our builds. Put on one zero, their energies agreed within 0.13 meV per atom in nine of ten, but about one magnetic run in fifty ended in another state."}, "notes": ["A learned potential took the relaxation's first steps, and DFT finished it. No distortion of lower symmetry was looked for, except any that an order of spins or orbitals brings, so the crystal may be unstable against one.", "The hull is built from a list of measured and predicted phases of these elements, in the same method. Most of those were relaxed by a learned potential and then loosely by DFT, which in a few left the potential's cell as it was.", "In our tests the cohesive energies of 22 transition metals missed by 0.4 eV per atom on average, and a compound carries its elements' errors in proportion.", "A label such as S1 counts that element's sites, in the structure's order.", "Our list of phases has no other structure of this formula, so none was compared.", "r²SCAN can give a metal moments that are too large, or that the real one lacks, and can choose the wrong order."], "caution": "Some of these results are doubtful; see the notes after them.", "values": {"formation_energy_eV_per_atom": -0.525, "energy_above_hull_meV_per_atom": 80, "cohesive_energy_eV_per_atom": 3.81, "band_gap_eV": 0.0, "states_at_fermi_level_per_eV_per_atom": 0.1, "unenhanced_sommerfeld_coefficient_mJ_per_K2_per_mol_of_atoms": 0.23, "density_g_per_cm3": 3.75, "volume_Å3_per_atom": 17.87, "magnetic_order": "antiferromagnetic", "kind_of_order_is_decided_in_this_method": true, "net_moment_μB_per_formula_unit": 0.0, "dimensions_of_bonding": 3, "is_polar": false, "nearest_neighbours_Å": {"Ni–S": 2.27, "Mn–S": 2.32}, "neighbours": {"Ni": "6 S (4 at 2.27 and 2 at 2.28 Å) [NiS₆ octahedron, angles 84 to 96°]", "Mn": "6 S (2 at 2.32 and 4 at 2.33 Å) [MnS₆ octahedron, angles 85 to 95°]", "S1": "1 Ni at 2.28 Å and 2 Mn at 2.33 Å", "S2": "2 Ni at 2.27 Å and 1 Mn at 2.32 Å"}, "shortest_distances_of_other_pairs_Å": {"Mn–Mn": 3.35, "Ni–Mn": 3.36, "Ni–Ni": 3.38}, "lowest_mixture_of_other_formulas": [{"formula": "MnS2", "space_group": "P-3m1", "share_of_atoms": 0.5, "formation_energy_eV_per_atom": -0.782, "structure_is_by_analogy": true}, {"formula": "NiS2", "space_group": "Pa-3", "share_of_atoms": 0.5, "formation_energy_eV_per_atom": -0.429, "structure_is_from": "the Materials Project"}], "energy_above_that_mixture_meV_per_atom": 80}, "structure": {"cell": {"a": 6.705, "b": 6.755, "c": 9.471}, "sites": [["Ni", "4a", 0, 0, 0], ["Mn", "4c", 0.25, 0.25, 0.25], ["S", "8h", 0, 0.0106, 0.2408], ["S", "8i", 0.2257, 0.25, 0.0051]], "relaxed_in": "r²SCAN", "before_relaxation": {"source": "a calculated one from the Alexandria database", "space_group": "Imma", "cell": {"a": 6.658, "b": 6.858, "c": 9.47}, "sites": [["Ni", "4a", 0, 0, 0], ["Mn", "4c", 0.25, 0.25, 0.25], ["S", "8h", 0, 0.0133, 0.2414], ["S", "8i", 0.2255, 0.25, 0.0067]]}}, "notes_on_the_results": {"notes": ["The states at the Fermi level are averaged over about 0.1 eV. Its bands overlap so little that this average may be what gives it most of them, so they and the Sommerfeld coefficient are only rough.", "Through its 6 S, Ni shares edges with 2 Ni and 4 Mn. Through its 6 S, Mn shares edges with 4 Ni and 2 Mn.", "The formation energy is relative to ferromagnetic fcc Ni, antiferromagnetic δ-Mn (lower in r²SCAN than its usual form) and orthorhombic S₈.", "It has no gap, as the valence and conduction bands overlap, by at least 0.11 eV.", "Its bands, in r²SCAN, touch or overlap only slightly, and that functional can close a real gap."]}, "run_times": {"relaxation_and_ground_state": ["The learned potential PET-OMat, first guess at the structure, which DFT may not use (12 atoms): 10 s on 4 vCPUs (AMD EPYC).", "r²SCAN single point, 4 runs (12 atoms): from 17 s (192 k-points, light settings) to 29 s (192 k-points, spin-polarised, light settings) on 4 vCPUs (Intel Xeon), summing to 92 s.", "r²SCAN single point, 13 runs (spin-polarised): from 10 s (12 atoms, 6×6×6 k-mesh, light settings) to 24 s (24 atoms, 216 k-points) on 16 vCPUs, summing to 3.9 min.", "r²SCAN relaxation (12 atoms, 192 k-points, spin-polarised, 5 steps): 8 s on 16 vCPUs (AMD EPYC).", "r²SCAN single point with band energies, 3 runs (24 atoms, 216 k-points, spin-polarised): from 57 s (bands at 7 k-points) to 2.4 min (bands at 126 k-points) on 16 vCPUs (Intel Xeon), summing to 4.4 min.", "Together these used 2.4 vCPU-hours."]}}